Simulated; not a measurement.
{"formula": "PtBr3", "space_group": "R-3", "property": "orbital make-up of the electronic states", "method": {"name": "r²SCAN+rVV10, with Löwdin's projections of the states", "program": "our DFT code", "known_error": "In our tests on 61 crystals, our DFT code and VASP agreed within 0.05 eV on a centre and 1 point on a share nine times in ten, but another choice of orbitals often changes a share by 10 to 60% of itself, and typically moves a centre by 0.1 eV, or by 0.3 for an early metal's d and 0.7 for a metal's p."}, "notes": ["Our DFT code projects the states on free atoms' orbitals, made orthogonal by Löwdin's method, and our own script averages over energy, so counts and shares are approximate.", "A shell's centre is the mean energy of the middle 80% of its filled states, over all its element's atoms, and its marks are the means around their 10% and 90% points. Its count includes its share of the bonds, so a formally empty shell has one too.", "Energies are from the valence-band top, and states are counted down to −12 eV, or −17 for Br 4p. A shell may have gaps between its marks, so its centre is a mean and needn't be a level. Weight in a distant band can pull a mark far out, and the centre too.", "The shares of the highest filled and the lowest empty state are means over any states that are degenerate with them. Those within 0.3 eV can differ, since a flatter band nearby can outweigh that state.", "The rest of the states lies in shells that aren't named, such as most elements' outer s, or in no orbital, as between the atoms. Most metals' empty p shells aren't projected on, so their neighbours' counts and shares take in part of that weight.", "These states are calculated without spin–orbit coupling, which would split Br 4p and Pt 5d.", "The remaining notes are on the crystal's structure and ground state.", "In our tests on compounds of Rh, Ir, Pd, Pt or Au with oxygen or a halogen, the gap in r²SCAN+rVV10 was typically 30 to 50% narrower than HSE06's, which may itself be too wide."], "structure": {"cell": {"a": 22.231, "c": 9.041}, "sites": [["Pt", "18f", 0.0082, 0.0949, 0.159], ["Pt", "18f", 0.0273, 0.2988, 0.505], ["Br", "18f", 0.0082, 0.094, 0.6865], ["Br", "18f", 0.0212, 0.2019, 0.3537], ["Br", "18f", 0.0314, 0.3034, 0.0041], ["Br", "18f", 0.0354, 0.4868, 0.3237], ["Br", "18f", 0.052, 0.6011, 0.9943], ["Br", "18f", 0.0778, 0.8984, 0.9993]], "relaxed_in": "r²SCAN+rVV10", "starting_structure": "a measured one from the Crystallography Open Database"}, "values": {"filled_shells": {"Pt 5d": {"electrons_per_atom": 8.5, "centre_eV": -2.97, "lower_mark_eV": -5.3, "upper_mark_eV": -0.5}, "Br 4p": {"electrons_per_atom": 5.2, "centre_eV": -2.57, "lower_mark_eV": -5.4, "upper_mark_eV": -0.4}}, "shares_within_0.3_eV_of_the_valence_band_top_percent": {"Br 4p": 70, "Pt 5d": 27, "the rest": 3}, "shares_within_0.3_eV_of_the_conduction_band_bottom_percent": {"Br 4p": 54, "Pt 5d": 40, "the rest": 6}, "shares_of_the_highest_filled_state_percent": {"Br 4p": 78, "Pt 5d": 21, "the rest": 1}, "shares_of_the_lowest_empty_state_percent": {"Br 4p": 53, "Pt 5d": 40, "the rest": 8}}, "ground_state": {"method": "r²SCAN+rVV10", "program": "our DFT code", "energy_above_hull_meV_per_atom": 0, "magnetic_order": "none"}, "run_times": {"this_property": ["Our DFT code, r²SCAN+rVV10 single point with density of states (48 atoms, 3×3×3 k-mesh, 7×7×7 k-mesh for the density of states): 4.7 min on 16 vCPUs (AMD EPYC)."]}}